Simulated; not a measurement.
{"formula": "Cu2SiS3", "space_group": "Cc", "property": "point defect", "of": {"defect": "F on S's site", "site": ["S", "4a", 0.3821, 0.2387, 0.6171]}, "method": {"name": "HSE06 supercell at one k-point, with the atoms held where r²SCAN left them after a search in PBEsol, and corrected for its size", "program": "VASP 6.6.1, with our DFT code for the band gap and the permittivities, and pydefect 0.10.1 for the correction", "known_error": "Twenty donors' levels were 0.13 eV from measured ones on average, but the eight deeper than 0.1 eV were 0.3 off and the worst 1.2."}, "notes": ["Only the nearest neighbours are listed, so longer bonds may be left out.", "The remaining notes are on the crystal's structure and ground state.", "r²SCAN puts Cu's and Ag's filled d levels too high, so such a compound's gap is typically 0.6 to 1.1 eV too narrow, and can close."], "caution": "Some of these results are doubtful; see the notes after them.", "values": {"host_band_gap_eV": 2.46, "stable_charges": [1, -1], "transition_levels": [{"charges": "+1/-1", "above_valence_band_eV": 1.28, "below_conduction_band_eV": 1.17}]}, "structure": {"cell": {"a": 6.308, "b": 11.103, "c": 6.288, "beta": 108.32}, "sites": [["Cu", "4a", 0, 0.0875, 0], ["Cu", "4a", 0, 0.2549, 0.4969], ["Si", "4a", 0.0215, 0.4152, 0.0197], ["S", "4a", 0.3716, 0.4158, 0.1168], ["S", "4a", 0.3821, 0.2387, 0.6171], ["S", "4a", 0.387, 0.0758, 0.1442]], "relaxed_in": "r²SCAN", "starting_structure": "a calculated one from the Materials Project"}, "ground_state": {"method": "r²SCAN", "program": "our DFT code", "energy_above_hull_meV_per_atom": 6, "magnetic_order": "none"}, "notes_on_the_results": {"notes": ["Charges from +1 to −1 were calculated, in a supercell of 48 atoms whose images lie 9.6 Å apart. There, at one mean-value k-point, away from Γ, VASP relaxed eleven defect structures with PBEsol, and then, with r²SCAN, the best at each charge that the defect held. A relaxation stops, often at its first step in the second functional, once it is predicted to gain under 4 meV more in the first or 8 meV in the second, and that gain is counted. One that runs out of steps may have up to 50 meV left. The size correction (after Kumagai and Oba) uses a static permittivity of 9.0 to 10.7 by axis. Of three sites it is on the one that is lowest at a charge of +1, by 0.03 and 0.34 eV in PBEsol. Its other charges were started only there, and on another site its levels may differ.", "VASP then ran HSE06 on four of the defect's structures and on the perfect cell, with the atoms held. Those are the states that were stable in r²SCAN or might become so, and the hybrid hasn't tested any other charge. The valence-band top is the perfect cell's highest level, moved by r²SCAN's step from its k-point to the true top, and the gap of 2.5 eV is HSE06's by our DFT code.", "As the Fermi level rises through the gap, the defect's charge goes from +1 to −1. (+1/−1) lies 1.28 eV above the valence-band top and 1.17 eV below the conduction-band bottom. It takes more than one electron at once (negative U), and there the charge 0 lies 0.80 eV higher.", "Counting from the valence-band top, the study from r²SCAN's energies, in the same gap, has (+1/−1) at 1.30 eV.", "At a charge of +1, it has 1 Si at 1.61 Å, where S had 1 Si at 2.10 Å and 3 Cu at 2.27 to 2.29 Å (of which 3 Cu are now 3.07 to 3.24 Å away), and lies 0.6 Å off the site. At a charge of −1, it has 1 Si at 1.64 Å, where S had 1 Si at 2.10 Å and 3 Cu at 2.27 to 2.29 Å (of which 3 Cu are now 2.87 to 3.18 Å away), and lies 1.1 Å off the site, and one Si atom has moved 1.1 Å off its site.", "HSE06 often makes so wide a gap too narrow, by a few tenths of an eV or, in the widest, by over 2 eV, so levels may lie further from one edge or both than is given, and one just inside the true gap may be missed."]}, "run_times": {"this_property": ["Our DFT code, r²SCAN single point (12 atoms, 45 k-points): 6 s on 4 vCPUs (AMD EPYC 9R45).", "Our DFT code, HSE06 single point with band energies (12 atoms, 45 k-points, bands at 4 k-points): 86 s on 16 vCPUs (AMD EPYC).", "Our DFT code, r²SCAN single point with band energies (12 atoms, 108 k-points, bands at 4 k-points): 20 s on 4 vCPUs (AMD EPYC).", "Our DFT code, r²SCAN DFPT Γ-point phonons, permittivity and Born charges with their ground state (12 atoms, 80 k-points, further k-points of its own for the field's response): 86 s on 16 vCPUs (AMD EPYC).", "pydefect, finite-size charge corrections, 15 runs: 2 to 4 s each on 4 vCPUs (AMD EPYC), summing to 40 s.", "Its runs, timed or not, include those on the perfect crystal, and the semilocal search for the defect's structures."]}}